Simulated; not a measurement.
{"formula": "Ni2InGe", "space_group": "P2_1/m", "property": "Bader charges", "method": {"name": "r²SCAN, with Bader's analysis of the density", "program": "our DFT code", "known_error": "In our tests on over 100 crystals, our DFT code's and VASP's mean charges of an element differed by 0.01 e in the median, and by about 0.3 e at most, in perchlorates, where our DFT code's match a calculation with all the electrons."}, "notes": ["A Bader charge is not an oxidation state: in a salt it's usually smaller, and in an alloy it also counts how the atoms share the space.", "Our own script averages the atoms' charges, and gives any maximum of the density on a bond between two like atoms of a non-metal or metalloid to those atoms.", "Electrons between the atoms, as in an electride, count as an atom's unless the density has a maximum there."], "values": {"mean_charges_e": {"Ni": -0.31, "In": 0.48, "Ge": 0.14}, "mean_basin_volumes_Å3": {"Ni": 13.3, "In": 18.8, "Ge": 15.3}}, "structure": {"cell": {"a": 3.814, "b": 5.039, "c": 6.355, "beta": 96.64}, "sites": [["Ni", "4f", 0.203, -0.0008, 0.2003], ["In", "2e", 0.744, 0.25, 0.4234], ["Ge", "2e", 0.3139, 0.25, 0.8981]], "relaxed_in": "r²SCAN", "starting_structure": "a calculated one from the Alexandria database"}, "ground_state": {"method": "r²SCAN", "program": "our DFT code", "energy_above_hull_meV_per_atom": 48, "magnetic_order": "none"}, "run_times": {"this_property": ["Our DFT code, r²SCAN single point with Bader charges (8 atoms, 720 k-points): 19 s on 16 vCPUs (AMD EPYC)."]}}